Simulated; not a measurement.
{"defect": "a regular Si atom, as a place where a carrier may trap itself", "place": "5.4 Å into the amorphous Si₃N₄ from interface 1, Si₃N₄ under SiO₂", "stack": "SiO₂ on Si₃N₄", "series": ["regular sites of one stack as traps, in a stack of SiO₂ on Si₃N₄"], "model": "The clean cell has 264 atoms and is 11.3 × 11.3 Å in the plane. It repeats 14 Å of amorphous Si₃N₄ and 12 Å of amorphous SiO₂, with no vacuum. The two glasses are one small, fully bonded network, of about 2.8 g/cm³ in the nitride and 2.3 in the oxide. 7% of the nitride's atoms are H, which its band edges and permittivity leave out. The cell is one of 48 networks that were annealed by switching bonds under a model of springs, with 11 H atoms on chosen sorts of site. The learned potential PET-MAD relaxed the lowest, and r²SCAN chose among eight for a low energy, a clean gap and a usual density. The cell was aged until 47 anneals and pushes with PET-MAD proposed nothing that r²SCAN put 0.01 eV lower. r²SCAN then relaxed its atoms and its period. A real interface has many local structures, and this is only one.", "method": "Plane-wave PAW DFT in our DFT code, with waves that fade out about a cutoff of 510 eV and end at 561, the one k-point (¼, ¼, ¼) and 0.01 eV of Gaussian smearing. The meta-GGA r²SCAN and the screened hybrid HSE06 each relaxed all the atoms, at a fixed lattice. The learned potential PET-MAD, which knows no charge, relaxed 40 starts near this site and proposed 7 forms. Rough neutral single points, and then the relaxed states' orbitals, suggested which charges could be stable with the Fermi level between about -0.2 and 4.7 eV on HSE06's scale below. No charge past ±4 was tried, nor past ±2 in a cell that differs from the clean one only by an O atom or an added H. r²SCAN relaxed the likeliest forms, and some that were built by rule, with the charge +2, +1, 0, −1 or −2. In each charge that it held, it also relaxed any new form among the lowest two that another learned potential found from those forms and 32 or more distortions. That search had two rounds, whose starts and forms are counted together, repeats included. The second had more and other distortions, and handed up to twice as many forms to r²SCAN. HSE06 relaxed the lowest of them and further starts, with the charge 0, −1 or −2. Each charge's lowest state was then solved again, in every functional, with a free spin and a search for lower electronic states. A charge counts only if it stays at the defect. Its periodic images are removed by this study's own solution of Komsa and Pasquarello's model, with a Gaussian charge and a fitted dipole between layers of calculated permittivity, lined up at the far atoms. As a check, HSE06 relaxed each state again in a cell of twice the area, without that search. A layer's band edges are calculated apart, in the same functional on a k-mesh, and lined up by the potential at its inner atoms. They are the bulk material's, and lack a thin layer's confinement, though a monolayer's are those of the lone sheet. A crystal's have r²SCAN's shift from spin–orbit coupling, which nothing else has, and a glass's lie in the tails of its bands. No energy has vibrations or temperature.", "known_errors": "Against 10 measured levels of dangling bonds at Si and SiC under SiO₂, HSE06 was 0.58 eV off on average (28% of the gap). That failed our check, as it did no better between like cases than predicting no change. On Si its +1/0 levels were on average 0.31 eV too low (28%), and its 0/−1 levels 0.13 eV too high (12%). On SiC those of a C adatom over a second-layer C, which may not be the measured centre, were 2.01 eV too high (62%). Against 46 measured levels of main-group defects in bulk crystals, placed in the middle of such stacks' channels, HSE06 gave a value for 43, and was 0.13 eV off on average (7% of the gap). That missed our marks, but beat predicting no change between like cases. Against 24 measured levels of transition metals placed likewise, HSE06 was 0.18 eV off on average (13% of the gap). That passed our check. Against 9 measured levels in insulators, which are less surely assigned, HSE06 gave a value for 7, and was 0.54 eV off on average (8% of the insulator's calculated gap), mostly too low. That missed our marks, but beat predicting no change between like cases. Against 36 measured valence offsets at insulators, HSE06 was 0.73 eV off on average (36% of their size), mostly too low. That missed our marks, but beat predicting no change between like cases. HSE06's isotropic hyperfine couplings were a median of 22% from 9 measured ones. That missed our marks, but beat predicting no change between like cases. This stack's HSE06 barrier for holes from amorphous Si₃N₄ into amorphous SiO₂, as a mean over its interfaces, is 0.28 eV (11%) under one laboratory's measurement. At the nitride's K centre (a dangling bond on Si with three N behind it), HSE06 had the neutral's spin on that Si, as measured, at 6 of 6 sites, and the measured negative U at 2 of 6 sites (with no value at 1). The mean of its two levels was 1.22 eV too low (27% of the gap). This is no independent check. A 4×4 k-mesh moved r²SCAN's formation energies of seven defects by up to 0.03 eV (about 1%) in a stack on Si that is 12 Å wide, and a Si vacancy's by 0.18 eV (about 5%) in one of 11 Å. The search for forms had one round unless the method says two, and it can miss a lower one, above all in a glass. After one round, a harder search put some charge over 0.1 eV lower in r²SCAN in 18 of 70 random defects, by 0.55 eV on average (19% of those formation energies) and up to 1.3. After two, a third round did so in 8 of 50 others, by 0.47 eV on average (23% of those formation energies) and up to 1.0. A state with fewer than two unpaired electrons had our DFT code's light search for lower electronic states, and its standard one lowered none of 180 such states. In 139 defects, VASP's r²SCAN levels on the same structures differed by 0.02 eV on average (0.8% of the first layer's HSE06 gap).", "notes": ["A cell of twice the area moves HSE06's energy of charge −2 by +0.16 eV, so the values aren't converged to better than that.", "The clean stack has this site as it stands, so the formation energies are only those of charging or reshaping it.", "A level within about 1 eV of an edge of amorphous Si₃N₄ may be that of a carrier which the glass traps by itself, beside the defect."], "conventions": "Edges, levels and orbitals count from each functional's own valence edge of amorphous Si₃N₄, where that layer comes nearest to the defect. A formation energy has the Fermi level there. Atoms keep their numbers in the clean stack. The near atoms' places count from the defect's centre, with z across the layers. Each is at its periodic image nearest that, so a bond may cross the cell's edge. An IAO charge is an atom's charge in our DFT code's intrinsic atomic orbitals. A distortion includes any shift of whole layers against each other, which so small a cell can exaggerate.", "the_site_in_the_clean_stack_in_HSE06": {"atoms": [{"atom": "Si139", "bonds_angstrom": ["N 1.670", "N 1.680", "N 1.712", "N 1.741"], "bond_angles_degrees": [91.7, 102.7, 104.5, 108.4, 110.5, 135.5], "iao_charge": 1.51}]}, "band_edges_eV": {"HSE06": {"amorphous Si₃N₄": {"valence": 0.0, "conduction": 4.44}, "amorphous SiO₂": {"valence": -2.41, "conduction": 5.06}}, "HISS": {"amorphous Si₃N₄": {"valence": 0.0, "conduction": 5.27}, "amorphous SiO₂": {"valence": -2.63, "conduction": 5.91}}, "TASK": {"amorphous Si₃N₄": {"valence": 0.0, "conduction": 4.51}, "amorphous SiO₂": {"valence": -2.34, "conduction": 6.15}}, "r²SCAN": {"amorphous Si₃N₄": {"valence": 0.0, "conduction": 3.55}, "amorphous SiO₂": {"valence": -2.18, "conduction": 4.18}}}, "lowest held charges as the Fermi level rises through the gap of amorphous Si₃N₄": {"HSE06": ["0", "−1 (with carriers in a trap beside the site)", "−2 (with carriers in a trap beside the site)"], "HISS": ["0", "−1 (with carriers in a trap beside the site)", "−2 (with carriers in a trap beside the site)"], "TASK": ["0", "−1 (with carriers in a trap beside the site)", "−2 (with carriers in a trap beside the site)"], "r²SCAN": ["0", "−1 (with carriers in a trap beside the site)", "−2 (with carriers in a trap beside the site)"]}, "agreement_of_the_functionals": {"formation_energies_of_one_sign": "2 of 2"}, "run_times": ["r²SCAN relaxation in our DFT code (264 atoms): 37 s on 16 vCPUs (AMD EPYC).", "search of the defect's forms with the learned potential PET-MAD, 2 runs (264 atoms): 251 to 380 s each on 16 vCPUs (AMD EPYC).", "r²SCAN single point with a search for lower states in our DFT code (264 atoms): 89 s on 16 vCPUs (AMD EPYC).", "r²SCAN rough single points on the proposed forms in our DFT code, 2 runs (264 atoms): 85 to 100 s each on 16 vCPUs (AMD EPYC 9755).", "r²SCAN relaxation in our DFT code, 12 runs (264 atoms): 10 to 25 s each on one H100.", "relaxations with a learned potential, and not DFT, 6 runs (264 atoms): 8 to 22 s each on one shared H100.", "r²SCAN single point with a search for lower states in our DFT code, 3 runs (264 atoms): 13 to 15 s each on one H100.", "HSE06 relaxation in our DFT code (264 atoms): 22 s on one H200.", "HSE06 single point with a search for lower states in our DFT code (264 atoms): 29 s on one H200.", "HSE06 relaxation in our DFT code, 6 runs (264 to 528 atoms): 14 to 58 s each on one H100.", "HSE06 single point with a search for lower states in our DFT code, 6 runs (264 atoms): 31 to 62 s each on one H100.", "HISS single point with a search for lower states in our DFT code, 3 runs (264 atoms): 54 to 61 s each on one H100.", "HISS single point with a search for lower states in our DFT code (264 atoms): 62 s on one H200.", "TASK single point with a search for lower states in our DFT code, 3 runs (264 atoms): 11 to 17 s each on one H100.", "TASK single point with a search for lower states in our DFT code (264 atoms): 92 s on 16 vCPUs (AMD EPYC).", "HSE06 relaxation in our DFT code (528 atoms): 490 s on 60 vCPUs (Intel Xeon)."]}